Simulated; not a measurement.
{"formula": "Cs3Ce3ThSe8", "space_group": "R-3m", "property": "refractive index and optical absorption", "method": {"name": "r²SCAN+rVV10 by independent particles, moved to HSE06's gap, without excitons, local fields, phonons or spin–orbit coupling", "program": "dft", "known_error": "We have no test on magnets, and in our tests on 54 other crystals with direct gaps over 1.2 eV, it missed the refractive index measured below the gap by 3% on average."}, "notes": ["Spin–orbit coupling, which is left out, splits a partly filled f shell, and may change the gap and this spectrum markedly.", "The onsets share the error of HSE06's gap. We have no test on such magnets, and in our tests on 44 magnetic insulators of 3d metals HSE06 missed the measured gap by 0.7 eV on average.", "The remaining notes are on the crystal's structure and ground state.", "r²SCAN leaves the 4f electron of trivalent Ce at the Fermi level, which can make an insulator a metal. A partly filled 4f shell has several states in r²SCAN, and a calculation can end in one that is up to 0.1 eV per atom above the lowest.", "r²SCAN+rVV10 can choose the wrong magnetic order, or give one to a crystal that really has none."], "caution": "Some of these results are doubtful; see the notes after them.", "structure": {"cell": {"a": 8.729, "c": 25.248}, "sites": [["Cs", "9d", 0.5, 0, 0.5], ["Ce", "9e", 0.5, 0, 0], ["Th", "3a", 0, 0, 0], ["Se", "6c", 0, 0, 0.2702], ["Se", "18h", 0.163, 0.837, 0.0624]], "relaxed_in": "r²SCAN+rVV10", "starting_structure": "a calculated one from the Alexandria database"}, "values": {"refractive_index_at_long_wavelengths": 2.05, "electronic_permittivity": 4.19, "refractive_index_at_589_nm": 2.11, "refractive_index_at_589_nm_by_polarisation": {"across c": 2.15, "along c": 2.03}, "birefringence_at_long_wavelengths": 0.104, "birefringence_at_589_nm": 0.122, "abbe_number": 22, "onset_of_direct_absorption_at_1_per_μm_eV": 3.12, "onset_above_band_gap_eV": 0.18, "onset_of_direct_absorption_at_10_per_μm_eV": 4.93, "direct_absorption_at_589_nm_per_μm": 0, "efficiency_of_an_ideal_solar_cell_0.5_μm_thick_by_direct_absorption_percent": 2.6}, "ground_state": {"method": "r²SCAN+rVV10", "program": "dft", "energy_above_hull_meV_per_atom": 11, "magnetic_order": "ferrimagnetic", "kind_of_order_is_decided_in_this_method": false}, "notes_on_the_results": {"notes": ["Every transition is moved up by 2.03 eV, which makes the least direct gap 2.95 eV, as in HSE06. That is also its band gap, to within 0.02 eV.", "The transition across r²SCAN+rVV10's least direct gap, at Γ, is weak: its Kane energy 2|p|²/m is 0.01 eV, as a mean over polarisations (0.02 across c and 0.00 along c). The first transition at that point whose mean Kane energy is 1 eV or more lies 1.88 eV higher.", "Some polarisation reaches 1 per μm at 3.02 eV, and at 3.59 eV all of them do, a spread of 0.56 eV. By axis, it is first reached at 3.04 eV across c and 3.59 eV along c. In between, the strongest absorption falls back to 0.71 per μm, at 3.25 eV.", "Up to 10 eV, the mean ε₂, smoothed by 0.1 eV, has peaks of 0.17 at 3.6 eV, 6.2 at 5.6 eV and 7.7 at 8.6 eV.", "Sunlight (AM1.5G) offers 2.2 mA/cm² above the band gap of 2.94 eV, of which a film 500 nm thick on a mirror, with no reflection at its front, absorbs 1.1. With only the radiative loss of a perfect absorber with that gap, a film's efficiency would be 2.6%. That is as uncertain as the absorption near the edge.", "The shift exceeds the gap that it corrects, so the strength of the absorption near the edge is uncertain. Where that absorption is strong, the index is uncertain too, even at long wavelengths. In a magnet one shift for all transitions is crude, and those within an ion's own shell, which colour many such crystals, are missing. r²SCAN+rVV10 misplaces the f levels of Ce, so the transitions from or to them are unreliable.", "The order of its spins splits polarisations that the given structure makes alike, so the spread of the onsets is unsure, and the birefringence may owe something to that order.", "The remaining notes are on the crystal's structure and ground state.", "The magnetic order is undecided, since the lowest states are too close to rank with confidence.", "Beside the open 4f shell of trivalent Ce, the gap in r²SCAN+rVV10 usually opens at the 4f levels, and one of this size was typically a third of HSE06's in our tests."]}, "run_times": {"this_property": ["HSE06 single point with band energies (15 atoms, 16 k-points, bands at 3 k-points, spin-polarised): 14 min on 16 vCPUs (Intel Xeon).", "r²SCAN+rVV10 single point with independent-particle optics, with its SCF unconverged (15 atoms, 108 k-points, 142 empty bands, spin-polarised): 10 min on 16 vCPUs (Intel Xeon).", "r²SCAN+rVV10 single point with independent-particle optics, 2 runs (15 atoms, 108 k-points, spin-polarised): 11 min (1 k-point for the optics, 74 empty bands) and 2.2 h (142 empty bands, k·p interpolation between the k-points) on 16 vCPUs (Intel Xeon).", "Together these used 45 vCPU-hours."]}}